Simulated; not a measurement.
{"formula": "HfCo", "space_group": "Pm-3m", "property": "relaxed structure and ground state", "method": {"name": "r²SCAN+D4", "program": "dft", "in_general": "The crystal is relaxed with density functional theory in a plane-wave PAW code, using r²SCAN+D4, with spin. That is r²SCAN, a meta-GGA functional, with the D4 correction for dispersion forces. DFT starts from a learned potential's guess (PET-MAD or PET-OMat) where that lies near the starting structure, and from the starting structure too where the guess goes far. A few collinear magnetic orders are tried wherever a moment survives, and the relaxation keeps the starting symmetry unless such an order lowers it. All this is at 0 K, for perfectly ordered crystals, without zero-point energy, spin–orbit coupling or a Hubbard U. D4 adds an attraction between pairs of atoms, whose strength goes by their elements, their numbers of neighbours and their estimated charges, and a term for triples. For many elements the pairs' strength can change abruptly with the number of neighbours, which put steps of up to 40 meV per atom in the energies of their measured crystals as we scaled the cells. Such steps turned up with Be, Na, Mg, K, Ca, Cr, Mn, Fe, Co, Ni, Rb, Sr, Tc, Ru, Pd, In, Sn, Cs, Ba, Eu, Re, Os, Tl and Pb, though seldom with some of them. Smaller ones, of up to about 7 meV per atom, also turned up with some of the other elements, most often Mo and W.", "caveats": ["In our tests, without D4, r²SCAN made most magnetic metals' net moments too large, a few by over half. A weak moment can be several times too large, and even a large one may not be real.", "r²SCAN puts the magnetic metals Cr, Fe and Co too low in energy beside many of their compounds, so one that has been made can seem unstable, most of all where that element is among its competing phases. In our tests, the formation energies of CoSb, Co₂P, Zr₂Co, HfCo₂, FeGe, FeSi and Cr₃Si lay about 0.1 to 0.2 eV per atom above measured ones, but those of Pt's alloys with Cr or Fe (CrPt₃, FePt, FePt₃ and Fe₃Pt) lay about as far below."]}, "notes": ["r²SCAN puts the magnetic metals Cr, Fe and Co too low in energy beside many of their compounds, so one that has been made can seem unstable, most of all where that element is among its competing phases. In our tests, the formation energies of CoSb, Co₂P, Zr₂Co, HfCo₂, FeGe, FeSi and Cr₃Si lay about 0.1 to 0.2 eV per atom above measured ones, but those of Pt's alloys with Cr or Fe (CrPt₃, FePt, FePt₃ and Fe₃Pt) lay about as far below.", "In our tests, without D4, r²SCAN made most magnetic metals' net moments too large, a few by over half. A weak moment can be several times too large, and even a large one may not be real.", "The dispersion term of r²SCAN+D4 can change abruptly with an atom's number of neighbours. As we scaled measured crystals' cells, this put steps of up to 9 meV per atom in the energies of some with Co. We didn't check this crystal or its elements' references for such a step. One could make its cell and energy wrong."], "values": {"volume_Å3_per_atom": 15.83, "density_g_per_cm3": 12.45, "formation_energy_eV_per_atom": -0.399, "band_gap_eV": 0.0, "magnetic_order": "ferromagnetic", "net_spin_moment_μB_per_formula_unit": 0.97, "largest_atomic_spin_moment_μB": 1.43}, "structure": {"cell": {"a": 3.163}, "sites": [["Hf", "1a", 0, 0, 0], ["Co", "1b", 0.5, 0.5, 0.5]], "relaxed_in": "r²SCAN+D4", "starting_structure": "a measured one from the Crystallography Open Database", "before_relaxation": {"space_group": "Pm-3m", "cell": {"a": 3.164}, "sites": [["Hf", "1a", 0, 0, 0], ["Co", "1b", 0.5, 0.5, 0.5]]}}, "measured": ["Measured at an unlisted temperature: a = 3.164 Å (Journal of the Less-Common Metals 64, 277, 1979; COD 1525530). The relaxed volume is 0.1% smaller."], "notes_on_the_results": {"notes": ["Relaxed HfCo: space group Pm-3m, 2 atoms in the primitive cell, 15.83 Å³ per atom, 12.45 g/cm³", "Neighbours: Hf has 8 Co at 2.74 Å and 6 Hf at 3.16 Å. Co has 8 Hf at 2.74 Å and 6 Co at 3.16 Å.", "Formation energy: −0.399 eV per atom, from hcp Hf (space group P6_3/mmc) and ferromagnetic fcc Co (space group Fm-3m; r²SCAN+D4 puts this form 26 meV per atom lower than hcp Co).", "Magnetism: ferromagnetic, with a net moment of 0.97 μB per formula unit (μ₀M = 0.356 T). The moments within atomic spheres, whose radii are about 0.4 of each atom's shortest bond and so grow with it, are Hf −0.18, Co 1.43 μB.", "This is the lowest state found from seven collinear starts. On the structure relaxed from parallel spins, rougher runs with fewer k-points give the states these energies in meV per Co, by the share of Co–Co pairs that are opposed: parallel, 0; 1/6 at 3.16 Å, +41; 1/3 at 3.16 Å, +106; half at 3.16 Å, +142; all at 3.16 Å, +166. With each relaxed and with the full k-points, the best other state lies 33 meV per Co higher. The best other state turns over less often than the simplest orders do, as with two layers up and two down, or unevenly, as with one spin in four. The lowest of those simplest orders lies at +104 meV per Co with the full k-points. The list leaves out further states, from +145 up.", "Band gap (r²SCAN+D4): none, so it is a metal. The density of states at the Fermi level, averaged over about 0.1 eV, is 0.38 per eV per atom. Its spin polarisation is 63%, in favour of the majority spin."]}, "run_times": {"this_calculation": ["r²SCAN+D4 single point, 10 runs: from 2 s (2 atoms, 250 k-points, spin-polarised) to 31 s (8 atoms, 676 k-points, spin-polarised) on 4 vCPUs, summing to 2.0 min.", "r²SCAN+D4 relaxation, 2 runs (2 atoms, spin-polarised): 19 s (6,912 k-points, 2 steps) and 42 s (2,916 k-points, 5 steps) on 4 vCPUs.", "r²SCAN+D4 relaxation, 2 runs (spin-polarised, 7 steps): 47 s (4 atoms, 3,150 k-points) and 59 s (8 atoms, 288 k-points) on 16 vCPUs (AMD EPYC).", "r²SCAN+D4 single point with band energies (2 atoms, 6,912 k-points, bands at 231 k-points, spin-polarised): 25 s on 4 vCPUs (Intel Xeon).", "Together these used 42 vCPU-minutes."]}}